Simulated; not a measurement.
{"formula": "FeNi2Pd6", "space_group": "Fmmm", "property": "magnetic ground state among collinear orders", "method": {"name": "r²SCAN", "program": "dft", "known_error": "On metals of V to Ni other than oxides and halides in our tests, it told rightly whether a magnet has a net moment or is an antiferromagnet in 82 of 96, made strong magnets' net moments 14% too large on average, and gave moments to 13 of 22 that have no magnetic order. Its competing phases and elements may have used any of our builds. Put on one zero, their energies agreed within 0.13 meV per atom in nine of ten, but about one magnetic run in fifty ended in another state."}, "notes": ["The moments are spins alone, and a site's is that within a sphere whose radius is about 0.4 of its atom's shortest bond.", "A label such as Pd1 counts that element's sites, in the structure's order.", "Moments that are too large can reverse the polarisation's sign, as they do in iron.", "In our tests r²SCAN made most magnetic metals' net moments too large, a few by over half. A weak moment can be several times too large, and even a large one may not be real."], "caution": "Some of these results are doubtful; see the notes after them.", "values": {"magnetic_order": "ferromagnetic", "kind_of_order_is_decided_in_this_method": true, "net_moment_μB_per_formula_unit": 7.16, "magnetisation_T": 0.67, "site_moments_μB": {"Fe": 3.49, "Ni": 1.02, "Pd1": 0.33, "Pd2": 0.33}, "spin_polarisation_at_fermi_level_percent": -60, "list_of_orders": [{"order": "parallel spins", "energy_meV_per_magnetic_atom": 0}, {"order": "spins opposed in none of the Fe–Fe pairs at 3.88 Å, half at 5.83 Å and none at 6.13 Å", "energy_meV_per_magnetic_atom": 20}, {"order": "spins opposed in none of the Fe–Fe pairs at 3.88 Å, all at 5.83 Å and none at 6.13 Å", "energy_meV_per_magnetic_atom": 42}, {"order": "spins opposed in none of the Fe–Fe pairs at 3.88 Å, none at 5.83 Å and all at 6.13 Å", "energy_meV_per_magnetic_atom": 72}, {"order": "spins opposed in all of the Fe–Fe pairs at 3.88 Å, half at 5.83 Å and half at 6.13 Å", "energy_meV_per_magnetic_atom": 127}]}, "structure": {"cell": {"a": 3.878, "b": 10.999, "c": 11.622}, "sites": [["Fe", "4a", 0, 0, 0], ["Ni", "8i", 0, 0, 0.3337], ["Pd", "8h", 0, 0.343, 0], ["Pd", "16m", 0, 0.1566, 0.1669]], "relaxed_in": "r²SCAN", "starting_structure": "a calculated one from the Alexandria database"}, "ground_state": {"method": "r²SCAN", "program": "dft", "energy_above_hull_meV_per_atom": 0}, "notes_on_the_results": {"notes": ["By their coarse meshes of k-points, the list's energies can be several meV off.", "The polarisation is averaged over about 0.1 eV, and is negative since it favours the minority spin.", "This is the lowest state found from eight collinear starts. The list's distances and energies, per Fe or Ni atom, are from rougher runs with fewer k-points, on the structure relaxed from parallel spins. With the two compared states relaxed and with the full k-points, the best other state of short period (spins opposed in none of the pairs at 3.88 Å, all at 5.83 Å and none at 6.13 Å) lies 41 meV per Fe or Ni atom higher. An order that turns over less often, as with two layers up and two down, or unevenly, as with one spin in four, lies closer to parallel spins, at +20 meV per Fe or Ni atom in the rougher runs, but isn't counted as the best other state. The list leaves out further states, from +90 up."]}}